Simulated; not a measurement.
{"formula": "NbSe3", "space_group": "P2_1/m", "property": "the elastic constants, and the bulk, shear and Young's moduli", "method": {"name": "small strains, starting from the crystal as relaxed in AM05", "program": "VASP 6.6.1", "run_in": "AM05", "as_run": ["VASP strained the relaxed crystal, in AM05."], "by_quantity": ["bulk modulus: AM05, Hill's mean"], "in_general": "The cell is strained slightly along each independent direction, its atoms are relaxed, and the elastic constants are read from the stresses, in the ground state's own method and magnetic order. The moduli are Hill's means for a dense polycrystal at 0 K. They say how a perfect crystal gives at first, and nothing of when it yields or breaks. Our DFT code, VASP or ABINIT gives the forces and stresses, and our own scripts fit the constants to them. Outside our DFT code they also relax the atoms, and they correct VASP's stress for its cutoff."}, "notes": ["VASP strained the relaxed crystal, in AM05."], "caution": "Some of these results are doubtful; see the notes after them.", "structure": {"cell": {"a": 10.662, "b": 3.452, "c": 15.871, "beta": 111.66}, "sites": [["Nb", "2e", 0.0318, 0.25, 0.3851], ["Nb", "2e", 0.3421, 0.25, 0.0347], ["Nb", "2e", 0.3746, 0.25, 0.7131], ["Se", "2e", 0.1198, 0.25, 0.5697], ["Se", "2e", 0.4247, 0.25, 0.2175], ["Se", "2e", 0.4582, 0.25, 0.9071], ["Se", "2e", 0.5994, 0.25, 0.4033], ["Se", "2e", 0.767, 0.25, 0.5759], ["Se", "2e", 0.7838, 0.25, 0.2498], ["Se", "2e", 0.82, 0.25, 0.0804], ["Se", "2e", 0.8174, 0.25, 0.9286], ["Se", "2e", 0.9448, 0.25, 0.7327]], "relaxed_in": "AM05", "starting_structure": "a measured one from the Crystallography Open Database"}, "values": {"bulk_modulus_in_GPa": 16, "shear_modulus_in_GPa": 12, "Young's_modulus_in_GPa": 30}, "notes_on_the_results": {"notes": ["Elastic constants in GPa (atoms relaxed under strains of about 2%, x along a and y in the plane of a and b): C₁₁ = 4.5, C₁₂ = 2.8, C₁₃ = 9.1, C₂₂ = 130, C₂₃ = 15.3, C₃₃ = 79.0, C₄₄ = 31.0, C₅₅ = 10.9, C₆₆ = 4.8, C₁₅ = 3.7, C₂₅ = 4.9, C₃₅ = 24.0, C₄₆ = 10.5.", "A polycrystal, by Hill's mean: bulk modulus 16.4 GPa, shear modulus 12.3 GPa, Young's modulus 29.6 GPa, Poisson's ratio 0.20. The crystal is so anisotropic that the mean is only a rough guide, since Reuss's and Voigt's bounds put the bulk modulus between 3.1 and 29.8 GPa and the shear modulus between 2.9 and 21.8 GPa.", "A strain moves atoms by up to 0.17 Å, so a constant may depend on the strain's size."]}, "run_times": {"this_calculation": ["The learned potential PET-OMat, finite-difference Hessian to precondition DFT's relaxation, 9 runs (24 atoms): 12 to 19 s each on 4 vCPUs (AMD EPYC), summing to 2.5 min.", "VASP, AM05 relaxation in a fixed cell for the elastic constants, 9 runs (24 atoms, 408 k-points): from 45 min (4 steps) to 3.3 h (5 steps) on 32 vCPUs, summing to 17 h.", "VASP, AM05 single point for the elastic constants (24 atoms, 408 k-points): 16 min on 32 vCPUs (Intel Xeon).", "Together these used 549 vCPU-hours."]}}